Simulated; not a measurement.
{"material": "amorphous Si₈₆C₁₄ at 2.503 g/cm³", "nominal_atomic_percent": {"C": 14.0, "Si": 86.0}, "how_its_cells_were_made": "Learned potentials (NEPs) cooled 6 melts of about 100 atoms (starting temperature 2900 to 3200 K) at 6.4 to 28 K/ps, at the stated density. Of several coolings of each, the amorphous one of lowest energy was annealed by the learned potential PET-MAD. The amorphous ones were 1 from NEP89 and 5 from the NEP fitted to PBEsol. VASP, in r²SCAN+rVV10 without spin, then relaxed each glass's atoms at 0 K. Springs hindered gas molecules from forming while it was hot. The density is an input. So fast a quench leaves far more dangling bonds than a real film has, and the composition may really crystallise or unmix.", "cell": "Number 3 of 6. One cell's values scatter about the glass's.", "atoms_in_the_cell": {"C": 14, "Si": 86}, "structure": {"method": "A learned potential's quench, last relaxed in r²SCAN+rVV10 by our DFT code.", "cubic_cell_side_angstrom": 11.967, "positions_angstrom": {"C": [[8.55, 5.57, 8.41], [8.08, 1.9, 11.56], [7.54, 4.91, 11.14], [9.43, 3.7, 6.17], [7.48, 2.88, 8.82], [5.38, 3.24, 11.42], [9.96, 6.95, 10.81], [6.33, 4.2, 6.37], [10.2, 3.7, 10.3], [6.39, 7.2, 7.01], [7.66, 3.28, 1.93], [5.58, 5.42, 9.02], [3.63, 6.16, 6.78], [7.16, 7.79, 10.07]], "Si": [[11.91, 9.03, 8.33], [10.88, 3.41, 0.14], [5.83, 2.33, 6.35], [7.98, 4.06, 7.38], [7.74, 6.92, 1.66], [5.33, 5.6, 7.19], [6.66, 6.62, 11.53], [11.37, 7.05, 9.53], [9.59, 1.87, 5.71], [2.65, 9.88, 3.07], [9.12, 5.27, 10.22], [6.56, 2.43, 3.23], [9.94, 6.58, 7.62], [3.27, 11.6, 6.33], [11.48, 5.31, 1.44], [1.95, 3.6, 10.55], [2.32, 5.05, 7.47], [10.78, 0.42, 7.11], [1.54, 2.56, 5.67], [0.66, 2.14, 3.53], [11.12, 8.95, 1.85], [7.06, 6.63, 8.65], [7.45, 1.29, 5.01], [7.08, 11.04, 4.68], [3.46, 6.77, 5.0], [10.79, 0.78, 3.95], [10.39, 8.98, 4.27], [3.28, 5.02, 1.91], [7.44, 11.35, 9.19], [2.62, 2.83, 2.4], [11.59, 3.51, 9.01], [2.5, 1.37, 0.64], [3.24, 7.83, 7.65], [5.17, 10.34, 5.81], [6.1, 9.34, 9.65], [1.49, 8.68, 1.44], [6.3, 4.37, 4.48], [0.57, 1.89, 11.45], [1.46, 6.47, 2.12], [9.39, 0.25, 2.22], [9.07, 2.25, 1.16], [3.55, 11.77, 2.06], [1.34, 8.5, 6.41], [4.36, 1.59, 3.3], [10.95, 4.49, 7.01], [9.62, 4.67, 4.51], [3.74, 1.76, 5.52], [10.61, 10.93, 0.74], [3.89, 4.38, 11.7], [1.22, 5.59, 9.51], [7.41, 0.16, 11.4], [7.06, 3.42, 0.2], [4.24, 1.25, 9.22], [2.87, 3.04, 8.51], [4.86, 9.47, 11.67], [9.69, 6.9, 5.24], [10.03, 7.08, 0.8], [8.9, 2.31, 9.93], [0.81, 4.78, 5.64], [1.66, 10.45, 5.14], [0.78, 1.72, 7.79], [4.84, 5.77, 3.45], [7.42, 7.55, 5.48], [5.38, 8.75, 7.48], [6.27, 7.66, 3.38], [11.57, 4.17, 3.47], [1.19, 6.83, 4.59], [5.47, 11.5, 0.72], [4.53, 1.56, 11.47], [8.56, 9.59, 5.7], [1.17, 10.48, 9.75], [4.61, 6.16, 10.47], [6.38, 4.02, 9.88], [4.39, 8.83, 4.21], [11.39, 10.92, 5.27], [11.5, 11.83, 10.73], [7.36, 10.91, 2.22], [6.4, 1.34, 8.33], [8.86, 8.47, 10.31], [9.73, 0.2, 9.19], [9.56, 9.06, 7.98], [2.39, 0.03, 8.45], [2.77, 7.41, 9.92], [7.96, 4.86, 2.9], [2.51, 9.27, 11.3], [8.55, 10.12, 0.14]]}}, "density": {"method": "It's an input.", "g_per_cm3": 2.5}, "pressure": {"method": "The static pressure at that density, in r²SCAN+rVV10 by our DFT code.", "known_error": "It was within 1.5 GPa of VASP's in 19 films. It depends on the quench, and isn't a prediction of a deposited film's stress.", "gpa": 1.0}, "thermal_conductivity": {"method": "Calculated by the harmonic theory of Allen and Feldman, in r²SCAN+rVV10 without spin, by our plane-wave PAW DFT code. That relaxed the cell's atoms again at its volume, to 0.003 eV/Å, and found its force constants by perturbation theory, at 500 eV and the k-point (¼, ¼, ¼). They were interpolated to 4×4×4 wavevectors. The long-ranged forces of the Born charges are left out in this cell, where the filled and empty levels at that k-point, which may be a defect's, lie within 0.5 eV, and the levels there are smeared by 0.05 eV. A mode's diffusivity sums its couplings to the others by the heat flux, and we gave that sum's delta function a Gaussian's standard deviation of 1.2 meV, which is four spacings of the lower half of the modes. The modes have Bose–Einstein statistics, and the structure is frozen at every temperature. Anharmonicity, the long free paths of sound waves, any electrons' heat and a film's interfaces are left out.", "known_error": "It failed its check, and can read far too low. For 17 films of silicon nitride, silicon and carbon at room temperature, it gave a median 0.7 of the measured value, and 0.4 to 1.0 for eight in ten. It told them apart no better than one constant does. Hydrogenated silicon came out at a third of the measured value, and a bulk diamond-like carbon at under a tenth. Three carbon films read 0.8 to 1.5 at room temperature, and 0.4 to 0.9 at 100 K.", "cautions": ["Some of these results are doubtful; see the notes after them."], "at_300_k_w_per_m_k": 0.768, "along_x_y_and_z_at_300_k_w_per_m_k": [0.816, 0.681, 0.806], "by_temperature_w_per_m_k": {"100 K": 0.432, "150 K": 0.586, "200 K": 0.677, "250 K": 0.733, "300 K": 0.768, "400 K": 0.807, "500 K": 0.827, "600 K": 0.838}, "notes_on_the_results": {"cautions": ["In this cell, halving or doubling the Gaussian changes the value at 100 K by 17%."]}}, "run_times": ["r²SCAN+rVV10 relaxation, perturbation theory and Allen–Feldman sums in our DFT code (100 atoms): 590 s on 16 vCPUs (AMD EPYC)."]}